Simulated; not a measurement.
{"formula": "La3BiO7", "space_group": "Cmcm", "property": "Seebeck coefficient against doping and temperature", "of": {"carriers": "electrons"}, "method": {"name": "Boltzmann equation at a constant relaxation time, on r²SCAN's bands with spin–orbit coupling", "program": "The DFT code and BoltzTraP2 26.3.1"}, "notes": ["BoltzTraP2 interpolated the bands from 102 k-points that symmetry leaves distinct, and misses further points near the edges by about 1 meV.", "Each mass is that of one parabolic band with as many electrons and the same conductivity or Seebeck coefficient.", "The values without an axis are for grains of all orientations side by side.", "While one sign of carrier conducts, the coefficient depends on how the relaxation time changes with energy, and not on its length. The second set of values has scattering in proportion to the density of states, which in doped crystals missed measurements by more, nearly always falling short, and sometimes had the wrong sign.", "The highest power factor is sought among the dopings of 10¹⁷ to 10²¹ per cm³ that give the coefficient the carriers' own sign, and leave the Fermi level within 0.5 eV of the gap.", "Doping only moves the Fermi level in the static crystal's bands, which is crude at 10²¹ per cm³. Phonon drag and polarons are left out, and whether the crystal can be so doped or so heated isn't calculated.", "The remaining notes are on the crystal's structure and ground state.", "The gap in r²SCAN is typically 20 to 30% too narrow, by our tests."], "caution": "Some of these results are doubtful; see the notes after them.", "values": {"net_doping_per_cm3": [1e+18, 1e+19, 1e+20, 1e+21], "seebeck_coefficient_microvolt_per_K": {"300 K": [-471, -276, -109, -31], "600 K": [-565, -368, -183, -57], "900 K": [-622, -424, -233, -80]}, "seebeck_coefficient_with_scattering_by_density_of_states_microvolt_per_K": {"300 K": [-415, -224, -68, 0], "600 K": [-504, -308, -125, -2], "900 K": [-556, -359, -168, -18]}, "seebeck_coefficient_by_axis_microvolt_per_K": {"a": {"300 K": [-469, -275, -107, -20], "600 K": [-560, -362, -176, -35], "900 K": [-610, -412, -219, -49]}, "b": {"300 K": [-471, -276, -108, -24], "600 K": [-563, -366, -180, -43], "900 K": [-616, -418, -226, -60]}, "c": {"300 K": [-473, -279, -112, -45], "600 K": [-572, -375, -191, -82], "900 K": [-640, -443, -254, -114]}}, "conductivity_over_relaxation_time_1e18_per_ohm_m_s": {"300 K": [0.032, 0.31, 2.9, 19], "600 K": [0.028, 0.28, 2.6, 18], "900 K": [0.024, 0.24, 2.3, 16]}, "conductivity_over_relaxation_time_by_axis_1e18_per_ohm_m_s": {"a": {"300 K": [0.028, 0.28, 2.5, 14], "600 K": [0.024, 0.24, 2.2, 13], "900 K": [0.02, 0.2, 1.9, 11]}, "b": {"300 K": [0.038, 0.38, 3.5, 21], "600 K": [0.033, 0.33, 3.1, 19], "900 K": [0.028, 0.28, 2.7, 17]}, "c": {"300 K": [0.029, 0.29, 2.8, 22], "600 K": [0.027, 0.27, 2.6, 21], "900 K": [0.025, 0.25, 2.4, 20]}}, "fermi_level_above_the_conduction_band_bottom_eV": {"300 K": [-0.08, -0.01, 0.08, 0.33], "600 K": [-0.21, -0.09, 0.05, 0.31], "900 K": [-0.37, -0.19, 0.0, 0.29]}, "conductivity_mass_in_electron_masses": {"300 K": [0.89, 0.9, 0.96, 1.5], "600 K": [1.0, 1.0, 1.1, 1.6], "900 K": [1.2, 1.2, 1.2, 1.8]}, "seebeck_mass_in_electron_masses": {"300 K": [0.84, 0.84, 0.86, 1.0], "600 K": [0.87, 0.87, 0.89, 0.96], "900 K": [0.9, 0.9, 0.92, 0.93]}, "highest_power_factor_over_relaxation_time_1e10_W_per_m_K2_s": {"300 K": 3.6, "600 K": 9.2, "900 K": 15}, "doping_at_that_power_factor_per_cm3": {"300 K": 6e+19, "600 K": 2e+20, "900 K": 3e+20}, "seebeck_coefficient_at_that_power_factor_microvolt_per_K": {"300 K": -137, "600 K": -143, "900 K": -157}, "gap_of_these_bands_eV": 1.86}, "structure": {"cell": {"a": 7.856, "b": 11.203, "c": 7.996}, "sites": [["La", "4a", 0, 0, 0], ["La", "8g", 0.2358, 0.2642, 0.25], ["Bi", "4b", 0, 0.5, 0], ["O", "4c", 0, 0.1349, 0.25], ["O", "4c", 0, 0.4314, 0.25], ["O", "4c", 0, 0.8718, 0.25], ["O", "16h", 0.198, 0.3763, 0.5275]], "relaxed_in": "r²SCAN", "starting_structure": "a calculated one from the Alexandria database"}, "ground_state": {"method": "r²SCAN", "program": "dft", "energy_above_hull_meV_per_atom": 0, "magnetic_order": "none"}, "notes_on_the_results": {"notes": ["The bands have a gap of 1.86 eV, against a gap of 1.83 eV without spin–orbit coupling. r²SCAN puts empty f bands too low and filled ones too high, so these results would be unreliable if the narrow f bands of La lay near a band edge, which this calculation doesn't tell.", "Within 0.3 eV of their bottom, the conduction bands have minima at Γ (one valley)."], "on_the_method": {"known_error": "In our only tests with gaps over 1 eV in r²SCAN, on three oxides and TiCoSb, whose gaps reach 2.2 eV, it fell short of all 14 measured coefficients, typically by a third."}}, "run_times": {"this_property": ["r²SCAN+SOC single point with band energies, 2 runs (22 atoms, 36 k-points): 43 s (bands at 32 k-points) and 1.7 min (bands at 110 k-points) on 16 vCPUs (AMD EPYC).", "BoltzTraP2, band interpolation and Boltzmann transport (22 atoms, 18 bands, 102 irreducible k-points): 4 s on 4 vCPUs (Intel Xeon).", "BoltzTraP2, band interpolation and search for valleys (22 atoms, 18 bands, 102 irreducible k-points): 2 s on 4 vCPUs (Intel Xeon).", "Together these used 39 vCPU-minutes."]}}